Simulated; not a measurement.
{"formula": "C20H12Cl4N2", "space_group": "P2_1/c", "property": "refractive index and optical absorption", "method": {"name": "r²SCAN+rVV10 by independent particles, moved to HSE06's gap, without excitons, local fields, phonons or spin–orbit coupling", "program": "dft", "known_error": "In our tests on three crystals of molecules or rare-gas atoms the refractive index was 6 to 9% too high, partly because their relaxed cells are denser than the measured ones."}, "notes": ["Local fields, which are strong in a molecule or a molecular ion, would lower the index most along its bonds, and can halve the birefringence.", "The onsets rest on HSE06's gap, which is too narrow in such crystals, and leave out excitons, which lower a real edge and so take back much of that error, or reverse it. In our two tests, that gap lay 0.3 and 0.4 eV above the measured edge of absorption.", "Coordinates of k are in the reciprocal axes of the conventional cell.", "The remaining notes are on the crystal's structure and ground state.", "In a crystal of molecules, the gap in r²SCAN+rVV10 was typically 35 to 45% narrower than by G₀W₀ in our tests."], "caution": "The crystal's structure or ground state is in some doubt; see the notes after the results.", "values": {"refractive_index_at_long_wavelengths": 1.92, "electronic_permittivity": 3.73, "refractive_index_at_589_nm": 2.05, "refractive_index_at_589_nm_by_polarisation": {"at 3° from a": 1.67, "along b": 2.0, "nearly perpendicular to the ab plane": 2.49}, "birefringence_at_long_wavelengths": 0.581, "birefringence_at_589_nm": 0.825, "abbe_number": 6.2, "onset_of_direct_absorption_at_1_per_μm_eV": 3.01, "onset_above_band_gap_eV": 0.21, "onset_of_direct_absorption_at_10_per_μm_eV": 3.01, "direct_absorption_at_589_nm_per_μm": 0, "efficiency_of_an_ideal_solar_cell_0.5_μm_thick_by_direct_absorption_percent": 2.7}, "structure": {"cell": {"a": 3.829, "b": 14.596, "c": 16.278, "beta": 101.8}, "sites": [["C", "4e", 0.0046, 0.1866, 0.4619], ["C", "4e", 0.0662, 0.7045, 0.1875], ["C", "4e", 0.0507, 0.2381, 0.3933], ["C", "4e", 0.1636, 0.602, 0.0498], ["C", "4e", 0.2373, 0.619, 0.2025], ["C", "4e", 0.2809, 0.5701, 0.1308], ["C", "4e", 0.3373, 0.9151, 0.9979], ["C", "4e", 0.3775, 0.5439, 0.4227], ["C", "4e", 0.3809, 0.5796, 0.285], ["C", "4e", 0.4603, 0.5425, 0.5743], ["H", "4e", 0.1018, 0.2123, 0.525], ["H", "4e", 0.2105, 0.6514, 0.4947], ["H", "4e", 0.204, 0.5614, -0.0031], ["H", "4e", 0.1788, 0.1955, 0.9019], ["H", "4e", 0.3777, 0.0387, 0.2114], ["H", "4e", 0.4353, 0.5767, 0.6321], ["N", "4e", 0.2368, 0.5906, 0.3484], ["Cl", "4e", -0.0018, 0.7252, 0.7685], ["Cl", "4e", 0.4733, 0.0384, 0.6432]], "relaxed_in": "r²SCAN+rVV10", "starting_structure": "a measured one from the Crystallography Open Database"}, "ground_state": {"method": "r²SCAN+rVV10", "program": "dft", "energy_above_hull_meV_per_atom": 324, "magnetic_order": "none"}, "notes_on_the_results": {"notes": ["Every transition is moved up by 0.66 eV, which makes the least direct gap 3.01 eV, as in HSE06. The band gap in HSE06 is 2.80 eV, and without phonons nothing is absorbed between the two.", "The transition across r²SCAN+rVV10's least direct gap, at the zone-boundary point k = (0, 0.5, 0.5), is allowed: its Kane energy 2|p|²/m is 1.55 eV, as a mean over polarisations. Several states lie at each end, and the Kane energy is summed over those at one end.", "Some polarisation reaches 1 per μm at 3.01 eV, but from 3.32 to 3.67 eV none does, and only at 3.97 eV do they all. The first polarisation lies nearly perpendicular to the ab plane and the last nearly perpendicular to the bc plane, 75° apart. In between, the strongest absorption falls back to 0.00 per μm, at 3.40 eV.", "Up to 10 eV, the mean ε₂, smoothed by 0.1 eV, has 6 peaks, of which the lowest in energy and the most prominent are 7.4 at 3.2 eV, 2.6 at 4.0 eV, 3.8 at 5.4 eV and 3.4 at 6.0 eV.", "The mean indices, the absorption, its onsets and the efficiency are from n and k averaged over the three principal polarisations, whose permittivities are the eigenvalues of the complex tensor. The electronic permittivity is the mean of those eigenvalues in the static limit, and so needn't be the mean index squared.", "Sunlight (AM1.5G) offers 3.1 mA/cm² above the band gap of 2.80 eV, of which a film 500 nm thick on a mirror, with no reflection at its front, absorbs 1.2 by direct transitions. With only the radiative loss of a perfect absorber with that gap, a film's efficiency would be 2.7%.", "At photon energies where a polarisation has a negative ε₁ and an ε₂ under 0.05, it reflects light and hardly absorbs it, so its k counts as zero in the absorption, the onsets and the efficiency. That holds for a uniform film, and for these smeared lines, which have no far tails. Lines with tails could absorb much of that light, and so could a film of very fine grains, unless all three ε₁ are negative. Counting that k would raise the efficiency from 2.7 to 3.5%.", "The remaining notes are on the crystal's structure and ground state.", "Its volume ends 8% smaller and its cell's a ends 9% shorter than in the measured structure from which it began. The calculation leaves out thermal and zero-point expansion."]}, "run_times": {"this_property": ["HSE06 single point with band energies (76 atoms, 10 k-points, bands at 6 k-points): 74 s on 32 vCPUs (Intel Xeon).", "r²SCAN+rVV10 single point with independent-particle optics (76 atoms, 24 k-points, 332 bands, k·p interpolation between the k-points): 56 s on 16 vCPUs (AMD EPYC).", "r²SCAN+rVV10 single point with independent-particle optics (76 atoms, 24 k-points, 1 k-point for the optics, 102 empty bands): 32 s on 16 vCPUs (AMD EPYC).", "Together these used 63 vCPU-minutes."]}}